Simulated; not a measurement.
{"formula": "Ag2ZnBi", "space_group": "P4/mmm", "property": "optical response and colour of a metal", "method": {"name": "r²SCAN", "program": "dft", "known_error": "In our tests on 21 metals, its reflectance near 633 nm missed the measured one by 4 percentage points in the median, but by 19 to 28 in copper, TiN and AuAl₂, and in an earlier test by 38 in VN."}, "notes": ["The spectrum is that of independent particles, without local fields or spin–orbit coupling. The free electrons' damping isn't calculated, but taken as 0.1 eV. The transitions between bands are smeared by 0.1 eV, and their lifetimes, which would smooth peaks and dips, are left out.", "A reflectance is a flat surface's at normal incidence, and the colour is that of its mirror reflection in daylight. They and ε are means over polarisations. The film is free-standing and has that mean ε, and the sunlight is AM1.5G. The sphere is far smaller than the wavelength, and a value for a range is a mean over photon energy. The dip is the lowest clear local minimum from 390 to 750 nm, and its place is only rough.", "r²SCAN puts the filled d bands of Ag too high, so any transitions from them begin too low, in a true metal by some tenths of an eV.", "The lowest plasmon is taken as the first energy at which ε₁ rises through zero with an ε₂ under 2, or under 5 if that zero is sharp. The strongest peak of energy loss can lie far higher. Over 8 eV ε₁ often grazes zero, so the plasmon can be many eV wide, and another zero could have counted. Its energy hasn't been tested against measurement."], "values": {"unscreened_plasma_energy_of_free_electrons_eV": 6.92, "least_unscreened_plasma_energy_over_polarisations_eV": 6.6, "polarisation_of_plasmon_and_onset": "none, as they are those of the mean ε", "lowest_plasmon_eV": 11.67, "interband_onset_eV": null, "reflectance_percent": {"450 nm": 76, "550 nm": 73, "633 nm": 71, "650 nm": 73}, "permittivity_at_633_nm": {"ε1": -16, "ε2": 23}, "dip_in_reflectance": {"wavelength_nm": 610, "reflectance_percent": 70}, "interband_ε2": {"0.5 eV": 35, "0.75 eV": 44, "1 eV": 51, "1.25 eV": 65, "1.5 eV": 42, "2 eV": 23, "3 eV": 8.8, "5 eV": 3.9}, "plasmonic_quality_−ε1/ε2_at_633_nm": 0.7, "colour_CIELAB": {"L*": 88, "a*": -1, "b*": -3, "C*": 3}, "sunlight_absorbed_by_an_opaque_piece_percent": 24, "daylight_through_a_10_nm_film_percent": 16, "width_of_hyperbolic_range_eV": 0.0, "absorption_of_a_small_sphere_in_water_um2_per_um3": {"400 to 700 nm": 10, "700 to 1350 nm": 2.4}, "mean_interband_ε2_from_800_to_2500_nm": 50}, "structure": {"cell": {"a": 3.28, "c": 7.485}, "sites": [["Ag", "2g", 0, 0, 0.1933], ["Zn", "1c", 0.5, 0.5, 0], ["Bi", "1d", 0.5, 0.5, 0.5]], "relaxed_in": "r²SCAN", "starting_structure": "a calculated one from the Alexandria database"}, "ground_state": {"method": "r²SCAN", "program": "dft", "energy_above_hull_meV_per_atom": 140, "magnetic_order": "none"}, "notes_on_the_results": {"notes": ["The free electrons' plasma energy is 6.92 eV (7.1 across c and 6.6 along c). With the transitions between bands, the lowest plasmon lies at 11.67 eV, where the mean ε₁ rises through zero and ε₂, with the free electrons' part, is 0.97.", "Up to 8 eV, the mean ε₂ of the transitions between bands has a local peak of 65 at 1.2 eV. It is already over 1 at 0.3 eV, the lowest energy that is looked at, so no onset is given. A clear window, in which it stays under 1 just above the plasmon, is looked for only where the plasmon lies under 5 eV.", "At 633 nm, depending on the polarisation, it reflects 72% across c and 68% along c, a contrast of 4 points.", "The absorption of a small sphere of it in water has no strong, clear peak between 0.5 and 5 eV, but rises to 129 μm² per μm³ by 5 eV. The sphere's plasmon needs ε₁ near −3.5 and a small ε₂."]}, "run_times": {"this_property": ["r²SCAN single point with independent-particle optics (4 atoms, 726 k-points, 363-point k-mesh for the optics, 57 bands, k·p interpolation between the k-points): 33 s on 4 vCPUs (Intel Xeon)."]}}